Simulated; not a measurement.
{"title": "Diffusion of Ag through NbC, by C vacancies", "series": ["Ag in conducting carbides, on a non-metal's site", "Guests in NbC, on the C site"], "method": "Plane-wave PAW DFT in our DFT code, in a neutral periodic cell of the ideal crystal, of fixed size, at 0 K, with no zero-point energy or spin–orbit coupling. The learned potential PET-OMat-S 1.0 proposed starting structures, and gives none of the values. r²SCAN relaxed them with quicker settings: a 2×2×2 k-mesh, a smearing of 0.2 eV, coarser grids, larger cores for a host's late metals, and plane waves that fade out around 390 eV. r²SCAN's energies are single points at those structures, on a 5×5×5 mesh (interpolated from a coarser one) with that cutoff at 450 eV and a search for lower electronic and magnetic states, and are extrapolated from a smearing of 0.1 eV to none. PBEsol, RPBE and optB86b-vdW gave single points on the coarse mesh, with spin only where r²SCAN has moments and with those structures stretched to each one's own lattice, and take r²SCAN's correction for the mesh. HSE06 did likewise at r²SCAN's lattice, for r²SCAN's lowest form and highest saddle alone, though a hybrid on so coarse a mesh is unreliable in a conductor.", "search": "The potential found 10 forms and tried 72 paths between them. r²SCAN then made 10 relaxations, screened the saddles that could matter by single points, and made 2 climbing-image elastic bands, from bent starts. No saddle's vibrations were calculated. The search allows one vacancy, within 5.8 Å of the guest, and at most one host atom on a wrong site, so it leaves out clusters of vacancies. This is diffusion through the perfect lattice, while in a real film grain boundaries are often much faster.", "definitions": "The migration barrier is the highest saddle of the lowest path found on which the guest can travel without end, over the defect's lowest form. The pair has to travel as a whole, so the vacancy must also get round the guest, or leave it and come back. A binding energy is positive where the two attract. The activation energies are the highest saddle over the lone guest on its site, with and without the cost of making the vacancy, and hold at low temperature while few guests are paired. But where a vacancy costs less than the binding energy, most guests on these sites are paired in equilibrium, so the one with equilibrium vacancies counts from the pair, and equals the migration barrier. Clusters aren't allowed for. A guest that prefers another sort of site has to pay that difference too. A removed host atom goes to a reservoir at either of two limits. Each is where the host meets that pure element (body-centred cubic Nb; diamond) or, if that comes first, where the other element's vacancies cost nothing. Each method has its own limits, which are named as in r²SCAN. These are outer bounds, which ignore antisites, the host's other compounds and any that the guest would form. A relaxation volume is by how much the defect would swell a free crystal, and directions are on the conventional cell's three axes.", "known_errors": "Against measurements, the main method's activation energies with equilibrium vacancies, taken at a pure element's chemical potential or midway between the two and not at these records' narrower limits, were 51% off on average (2.25 eV, and at worst 101% too high, for Mo in MoSi₂) for 10 cases in TiC, ZrC, NbC, NiAl, MoSi₂, TiSi₂, CoSi₂ and TiN, and 9 were too high. That misses our mark for the values. The other functionals erred alike. The cell's size and the search's limits explain a part. The rest, which wasn't tested, is probably that real samples are off stoichiometry, and diffuse by clusters of defects or along boundaries. So diffusion in a real film may be many decades faster. The barrier wasn't checked apart from the other terms. In tests, a final mesh 1.6 times as dense moved 9 barriers by 0.01 eV on average (0.4% of their size, and 0.03 eV at most), and 21 vacancies' formation energies by 0.03 eV on average (1.4% of their size, and 0.13 eV at most). Cells of twice the size moved 14 barriers by 0.09 eV on average (3.0% of their size, and 0.39 eV at most), and 12 vacancies' formation energies by 0.07 eV on average (2.3% of their size, and 0.29 eV at most). VASP in our DFT code's place moved 7 barriers by 0.01 eV on average (0.3% of their size, and 0.02 eV at most), and 4 vacancies' formation energies by 0.01 eV on average (0.3% of their size, and 0.02 eV at most). The search can miss a lower path or form. Of 53 routes that a test searched again, twice as hard and with other potentials, 4 ended with a saddle or a resting form over 0.1 eV lower, and 2 with one that much higher, by up to 23% of the barrier. Binding energies are less sure in proportion. The denser mesh moved 7 of them by 0.03 eV on average (9% of their size, and 0.06 eV at most), and the larger cells moved 10 by 0.04 eV (10%, and 0.14 eV at most).", "host": {"name": "NbC", "structure": "rock salt", "space_group": "Fm-3m (225)", "r²SCAN lattice constants, Å": [4.482, 4.482, 4.482], "r²SCAN bulk modulus, GPa": 311, "supercell": "128 sites, at least 12.68 Å from their images", "formation energy, eV per atom": {"r²SCAN": -0.69, "PBEsol": -0.63, "RPBE": -0.61, "optB86b-vdW": -0.65}, "r²SCAN mean Bader charges, e": {"Nb": 1.85, "C": -1.85}}, "values": {"migration barrier, eV": {"r²SCAN": 3.13, "PBEsol": 3.1, "RPBE": 2.91, "optB86b-vdW": 3.1, "HSE06": 3.12}, "binding energy of the lowest pair, eV": {"r²SCAN": -0.01, "PBEsol": 0.01, "RPBE": 0.02, "optB86b-vdW": 0.01}, "activation energy at a fixed concentration of vacancies, eV": {"r²SCAN": 3.13, "PBEsol": 3.09, "RPBE": 2.89, "optB86b-vdW": 3.09}, "r²SCAN binding energy of a pair 5.49 Å apart, eV": -0.01, "the path's highest hop that moves the guest": {"in which": "the guest moves 3.03 Å", "its top over the lowest pair, eV": {"r²SCAN": 2.85, "PBEsol": 2.96, "RPBE": 2.75, "optB86b-vdW": 2.96}}, "directions": "That barrier is for travel in all three dimensions."}, "rates": {"about": "Each is log₁₀ of a rate in s⁻¹, as ν exp(−E/kT) with that functional's energy. ν is 10 THz, the frequency in a sine-shaped well of the limiting hop's r²SCAN height, length and mass. That leaves out the entropy and the number of equivalent hops, which can add two or more decades, and an error of 0.1 eV is 0.75 decades at 400 °C.", "one pair's passages over the highest saddle": {"100 °C": {"r²SCAN": -29.2, "PBEsol": -28.9, "RPBE": -26.3, "optB86b-vdW": -28.9}, "400 °C": {"r²SCAN": -10.4, "PBEsol": -10.2, "RPBE": -8.8, "optB86b-vdW": -10.2}, "800 °C": {"r²SCAN": -1.7, "PBEsol": -1.6, "RPBE": -0.6, "optB86b-vdW": -1.5}}}, "the lowest form, in r²SCAN": {"form": "The guest is on a site of C, 0.01 Å from its centre. Empty site: C (5.5 Å from the guest).", "guest's nearest atoms' distances, Å": {"Nb": [2.51, 2.51, 2.52, 2.52, 2.52, 2.52], "C": [3.16, 3.16, 3.17, 3.18, 3.18, 3.18, 3.18, 3.18, 3.18, 3.18, 3.18, 3.18]}, "guest's Bader charge, e": -0.71, "guest's Bader volume, Å³": 16.5, "guest's moment, μB": 0.0, "relaxation volume, Å³": 14.0, "atoms around the guest (x y z from it, Å)": "Nb -2.51 0.01 -0.01; Nb 0.01 -2.51 -0.01; Nb 0.04 0.04 2.52; Nb 0.02 0.02 -2.52; Nb 0.00 2.52 0.00; Nb 2.52 0.00 0.00; C -2.24 0.01 2.24; C 0.01 -2.24 2.24; C -2.24 -2.24 -0.01; C -2.24 2.25 -0.01; C 2.25 -2.24 -0.01; C 2.25 2.25 0.00; C 0.00 -2.24 -2.25; C -2.24 0.00 -2.25; C 0.00 2.25 -2.25; C 0.02 2.25 2.25; C 2.25 0.00 -2.25; C 2.25 0.02 2.25"}, "the highest saddle, in r²SCAN": {"on a hop in which": "an atom of C moves 3.14 Å", "that atom's nearest atoms' distances, Å": {"Nb": [2.01, 2.02, 2.15, 2.53], "Ag": [2.16], "C": [2.42]}, "guest's nearest atoms' distances, Å": {"C": [2.16], "Nb": [2.49, 2.49, 2.51, 2.51, 2.55, 2.56]}, "guest's Bader charge, e": -0.57, "guest's Bader volume, Å³": 15.5, "guest's moment, μB": 0.0, "relaxation volume, Å³": 18.7, "atoms around the guest (x y z from it, Å)": "C 1.49 -1.30 0.87; Nb 0.00 2.49 0.03; Nb -0.01 -0.03 -2.49; Nb -2.50 -0.03 0.01; Nb -0.02 -0.10 2.51; Nb -0.05 -2.55 0.03; Nb 2.55 0.11 -0.11; C 0.03 2.18 2.26; C 0.00 2.22 -2.23; C -2.23 2.21 0.02; C -2.23 -0.03 -2.22; C -2.20 -0.04 2.28; C 0.02 -2.28 -2.20; C 2.28 -0.02 -2.22; C 2.27 2.24 0.02; C -2.22 -2.29 0.02; C -0.08 -2.36 2.37"}, "path": {"about": "Energies here are r²SCAN's with the quicker settings, over form A, which is the lowest with the final ones. These hops can be repeated without end, and each round advances the guest by 1.58 Å along [1 1 0] on average.", "forms": {"A": {"energy, eV": 0.0, "form": "The guest is on a site of C, 0.01 Å from its centre. Empty site: C (5.5 Å from the guest)."}, "B": {"energy, eV": 0.5, "form": "The guest is on a site of C, 0.07 Å from its centre. Empty site: C (3.1 Å from the guest)."}}, "hops": [{"from": "B", "to": "B", "in which": "an atom of C moves 3.14 Å", "top, eV": 3.16}, {"from": "B", "to": "B", "in which": "the guest moves 3.03 Å", "top, eV": 2.85}]}, "notes_on_the_results": {"doubts": ["In PBEsol and RPBE, unlike r²SCAN, this ideal crystal would gain by forming vacancies or its elements at any chemical potentials, so they have no values at the limits. In PBEsol that may come only from a slight distortion of the perfect supercell."]}, "run_times": ["r²SCAN relaxation of the perfect supercell, in our DFT code (128 atoms): 99 s on 16 vCPUs (AMD EPYC).", "r²SCAN single points at the full cutoff, on the fine mesh with a search for lower electronic states, and on the coarse mesh, in our DFT code, 2 runs (127 to 128 atoms): 481 to 531 s each on 16 vCPUs (AMD EPYC).", "single points in PBEsol, RPBE, optB86b-vdW, in our DFT code, 2 runs (127 to 128 atoms): 107 to 114 s each on 8 vCPUs (AMD EPYC).", "relaxations of a reference crystal or molecule in each functional, in our DFT code, 8 runs (1 to 8 atoms): 4 to 16 s each on 8 vCPUs (AMD EPYC, Intel Xeon).", "a search for forms and paths with the learned potential PET-OMat-S 1.0, which only proposes structures (127 atoms): 633 s on 8 vCPUs (Intel Xeon).", "a stretch of the search for the lowest path, which is many r²SCAN relaxations and elastic bands, in our DFT code (127 atoms): 99 s on one H100.", "r²SCAN single points at the full cutoff, on the fine mesh with a search for lower electronic states, and on the coarse mesh, in our DFT code, 4 runs (127 to 128 atoms): 29 to 39 s each on one H100.", "single points in PBEsol, RPBE, optB86b-vdW, in our DFT code, 2 runs (127 to 128 atoms): 12 to 32 s each on one H100.", "single points in HSE06, in our DFT code (127 atoms): 47 s on one H100.", "a search for single sites' forms with the learned potential PET-OMat-S 1.0, which only proposes structures, 2 runs (127 to 128 atoms): 66 to 370 s each on 4 vCPUs (AMD EPYC, Intel Xeon).", "r²SCAN relaxations of one site, in our DFT code, 2 runs (127 to 128 atoms): 59 to 92 s each on 8 vCPUs (AMD EPYC)."]}